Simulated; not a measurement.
{"formula": "Ca2Pd6Ge", "space_group": "C2/m", "property": "relaxed structure and formation energy", "method": {"name": "r²SCAN", "program": "dft", "known_error": "On alloys and other crystals with few anions or none in our tests, it missed measured formation enthalpies by 0.05 eV per atom and volumes by 1.5% on average. Its competing phases and elements may have used one too. Put on one zero, their energies agreed within 0.13 meV per atom in nine of ten, but about one magnetic run in fifty ended in another state."}, "notes": ["A learned potential took the relaxation's first steps, and DFT finished it. No distortion of lower symmetry was looked for, except any that an order of spins or orbitals brings, so the crystal may be unstable against one.", "The hull is built from a list of measured and predicted phases of these elements, in the same method. Most of those were relaxed by a learned potential and then loosely by DFT, which in a few left the potential's cell as it was.", "In our tests the cohesive energies of 22 transition metals missed by 0.4 eV per atom on average, and a compound carries its elements' errors in proportion.", "The states at the Fermi level are averaged over about 0.1 eV.", "A label such as Pd1 counts that element's sites, in the structure's order.", "The formation energy is relative to fcc Ca, fcc Pd (ferromagnetic in r²SCAN, unlike the real metal; the moments lower that metal by about 10 meV per Pd atom) and diamond Ge."], "structure": {"cell": {"a": 9.801, "b": 5.653, "c": 6.058, "beta": 105.15}, "sites": [["Ca", "4i", 0.3588, 0, 0.1614], ["Pd", "4i", 0.1181, 0, 0.692], ["Pd", "8j", 0.1365, 0.2569, 0.3105], ["Ge", "2a", 0, 0, 0]], "relaxed_in": "r²SCAN", "before_relaxation": {"source": "a calculated one from the Alexandria database", "space_group": "C2/m", "cell": {"a": 9.939, "b": 5.743, "c": 6.056, "beta": 105.53}, "sites": [["Ca", "4i", 0.3586, 0, 0.1654], ["Pd", "4i", 0.1191, 0, 0.6935], ["Pd", "8j", 0.136, 0.2591, 0.3094], ["Ge", "2a", 0, 0, 0]]}}, "values": {"formation_energy_eV_per_atom": -0.666, "energy_above_hull_meV_per_atom": 34, "cohesive_energy_eV_per_atom": 4.29, "band_gap_eV": 0.0, "states_at_fermi_level_per_eV_per_atom": 0.25, "unenhanced_sommerfeld_coefficient_mJ_per_K2_per_mol_of_atoms": 0.59, "density_g_per_cm3": 8.11, "volume_Å3_per_atom": 18.0, "magnetic_order": "none", "dimensions_of_bonding": 3, "is_polar": false, "nearest_neighbours_Å": {"Pd–Ge": 2.44, "Ca–Pd": 2.95}, "neighbours": {"Ca": "11 Pd at 2.95 to 3.47 Å and 3 Ge (1 at 3.39 and 2 at 3.40 Å)", "Pd1": "1 Ge at 2.44 Å, 7 Pd at 2.77 to 2.88 Å and 3 Ca (2 at 2.95 and 1 at 3.19 Å)", "Pd2": "1 Ge at 2.47 Å, 6 Pd at 2.75 to 2.91 Å and 4 Ca at 2.95 to 3.47 Å", "Ge": "6 Pd (2 at 2.44 and 4 at 2.47 Å) and 6 Ca (2 at 3.39 and 4 at 3.40 Å) [distorted icosahedron]"}, "shortest_distances_of_other_pairs_Å": {"Ca–Ca": 3.77}, "lowest_mixture_of_other_formulas": [{"formula": "CaPd2", "space_group": "Fd-3m", "share_of_atoms": 0.472, "formation_energy_eV_per_atom": -0.716, "structure_is_from": "the Materials Project"}, {"formula": "Ca3Pd20Ge6", "space_group": "Fm-3m", "share_of_atoms": 0.269, "formation_energy_eV_per_atom": -0.596, "structure_is_from": "Alexandria"}, {"formula": "Ca2Pd9Ge3", "space_group": "C2/c", "share_of_atoms": 0.259, "formation_energy_eV_per_atom": -0.659, "structure_is_from": "Alexandria"}], "energy_above_that_mixture_meV_per_atom": 2}, "notes_on_the_results": {"notes": ["The crystal lies 34 meV per atom above another structure of this formula, one built by analogy with a form of Ca₂Pd₆Si, in space group R-3m. That structure has a formation energy of −0.700 eV per atom and 18.0 Å³ per atom, and is listed with 9 atoms in its primitive cell. On its own mesh of k-points, that structure's gap is zero in r²SCAN.", "The relaxed crystal is itself among the listed phases, one from Alexandria.", "No lower state came from starting with parallel spins.", "Its electrons could fill whole bands, but these overlap the next by at least 1.26 eV."]}, "run_times": {"relaxation_and_ground_state": ["The learned potential PET-MAD, first guess at the structure, which DFT may not use (9 atoms): 15 s on 4 vCPUs (AMD EPYC).", "r²SCAN single point, 4 runs (9 atoms): from 11 s (200 k-points, light settings) to 22 s (200 k-points, spin-polarised, light settings) on 4 vCPUs (AMD EPYC), summing to 68 s.", "r²SCAN single point (9 atoms, 560 k-points): 16 s on 16 vCPUs (AMD EPYC).", "r²SCAN relaxation (9 atoms, 240 k-points, 5 steps): 15 s on 16 vCPUs (AMD EPYC).", "r²SCAN single point with band energies (9 atoms, 288 k-points, bands at 375 k-points): 19 s on 16 vCPUs (AMD EPYC).", "Together these used 19 vCPU-minutes."]}}